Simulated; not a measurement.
{"formula": "Cu2CoO3", "space_group": "Pmmn", "property": "dielectric response", "method": {"name": "r²SCAN+U (U = 2.3 eV on Co) finite displacements for the vibrations and the Born charges, by forces and Berry phases, and HSE06 perturbation theory for the electronic permittivity, at 0 K, in its magnetic order and averaged over that order's domains", "program": "dft", "known_error": "In our tests of this method on magnetic insulators in which HSE06 gave a value, most of them with a U, the electronic permittivity was typically 5% from the measured one (12 crystals, whose mean errors reached 10%), and the static one typically 7% (15, many measured at room temperature, whose mean errors reached 21%)."}, "notes": ["Perturbation theory here doesn't take r²SCAN with spin, so the electronic permittivity is HSE06's, on the same structure.", "The indices and the reflectance, at normal incidence, hold well below the gap and above the vibrations, and the polarisability is by Clausius and Mossotti's relation. A single permittivity is a mean over directions, and the single index and the reflectance follow from the mean electronic permittivity. The principal indices are listed lowest first, and the birefringence is their spread.", "Tensors have x along a and y in the plane of a and b, and a Born tensor is that of the atom at its site's listed position, with a row for each direction of the field. An element's sites are numbered in the structure's order.", "The listed frequencies are harmonic, at Γ and transverse, with each degenerate set given once. Stability away from Γ wasn't calculated.", "The remaining notes are on the crystal's structure and ground state.", "r²SCAN binds monovalent Cu in oxides too weakly against divalent Cu and the metal, by about 0.1 eV for each Cu atom in our test against measurement. So it makes Cu₂O unstable against CuO and Cu, though the real one is stable.", "A non-collinear magnetic order, of which none was calculated, may be lower.", "r²SCAN+U can choose the wrong magnetic order, or give one to a crystal that really has none."], "caution": "Some of these results are doubtful; see the notes after them.", "structure": {"origin_choice": 2, "cell": {"a": 3.939, "b": 9.548, "c": 3.236}, "sites": [["Cu", "4e", 0.25, 0.5845, 0.1773], ["Co", "2a", 0.25, 0.25, 0.3353], ["O", "2b", 0.25, 0.75, 0.5088], ["O", "4e", 0.25, 0.0922, 0.8829]], "relaxed_in": "r²SCAN+U (U = 2.3 eV on Co)", "starting_structure": "a measured one from the Crystallography Open Database"}, "values": {"static_permittivity": 10.7, "electronic_permittivity": 5.38, "ionic_permittivity": 5.35, "refractive_index": 2.32, "principal_refractive_indices": [2.117, 2.302, 2.52], "birefringence": 0.403, "reflectance_below_the_gap": 0.158, "electronic_polarisability_Å3_per_formula_unit": 8.62, "static_permittivity_tensor": [[12.0, 0, 0], [0, 9.79, 0], [0, 0, 10.4]], "electronic_permittivity_tensor": [[6.35, 0, 0], [0, 5.3, 0], [0, 0, 4.48]], "born_charges_e": [{"site": "Cu", "mean": 1.89, "tensor": [[2.43, 0, 0], [0, 1.95, 0.55], [0, 0.15, 1.3]]}, {"site": "Co", "mean": 2.31, "tensor": [[2.54, 0, 0], [0, 2.01, 0], [0, 0, 2.37]]}, {"site": "O1", "mean": -1.98, "tensor": [[-2.24, 0, 0], [0, -1.96, 0], [0, 0, -1.74]]}, {"site": "O2", "mean": -2.06, "tensor": [[-2.58, 0, 0], [0, -1.97, 0.11], [0, -0.22, -1.62]]}], "infrared_active_frequencies_cm-1": [94, 154, 173, 200, 211, 292, 318, 391, 459, 463, 518, 538, 540], "permittivity_that_each_adds": [0.21, 0.22, 0.37, 0.11, 0.04, 0.34, 1.01, 0.35, 0.55, 1.65, 0.11, 0.35, 0.03], "other_optical_frequencies_cm-1": [83, 117, 120, 124, 149, 171, 213, 213, 233, 243, 295, 295, 411, 465, 471, 494, 507, 534, 553, 568], "highest_polar_longitudinal_frequency_cm-1": 634}, "ground_state": {"method": "r²SCAN+U", "program": "dft", "energy_above_hull_meV_per_atom": 43, "magnetic_order": "antiferromagnetic"}, "notes_on_the_results": {"notes": ["Of the 5.35 that the ions add to the mean permittivity, 1.65 comes from the vibration at 463 cm⁻¹ (kinetic energy 81% O and 13% Cu), 1.01 from that at 318 cm⁻¹ (88% O) and 0.55 from that at 459 cm⁻¹ (85% O and 14% Cu). The lowest vibration that adds 0.1 or more is at 94 cm⁻¹ (85% Cu and 15% O), and adds 0.21. The polar vibrations' mean frequency, weighted by what each adds and taken over inverse squares, is 263 cm⁻¹.", "The lowest optical vibration's kinetic energy is 46% Co, 42% Cu and 12% O, and the highest one's 83% O and 16% Cu.", "Where the gap without exact exchange is narrow or closed, as it is here, HSE06's electronic permittivity can be far off.", "Whether it has a gap depends on its magnetic state, since it is a metal in at least one other that was tried.", "The structure's symmetry forbids piezoelectricity.", "For comparison, the crystal was relaxed again and calculated wholly in PBEsol, with a U of 3.32 eV on Co and 7 eV on Cu. Its volume there is 2.0% smaller. Its gap on the k-mesh is then 1.28 eV. That gives a mean electronic permittivity of 9.53 and a static one of 15.6, with the lowest vibration at 82 cm⁻¹. That relaxation, and any run in PBEsol with phonons or Berry phases, count in this record's times, but not in its values.", "The remaining notes are on the crystal's structure and ground state.", "The crystal has moments on Cu, which has no U, and in our tests on such compounds the gap in r²SCAN+U was typically a third of HSE06's."]}, "run_times": {"this_property": ["r²SCAN+U finite-difference Γ-point phonons with their ground state (24 atoms, 96 k-points, spin-polarised): 12 min on 16 vCPUs (AMD EPYC).", "r²SCAN+U single point with Berry-phase polarisation, 19 runs (24 atoms, 8×8×8 k-mesh, spin-polarised): 60 s to 6.1 min each on 16 vCPUs, summing to 1.7 h.", "HSE06 single point (24 atoms, 48 k-points, spin-polarised): 10 min on 16 vCPUs (AMD EPYC).", "HSE06 DFPT permittivity and Born charges with their ground state (24 atoms, 48 k-points, further k-points of its own for the field's response, spin-polarised): 14 min on 32 vCPUs (AMD EPYC).", "PBEsol+U single point, 4 runs (24 atoms, spin-polarised): from 10 s (24 k-points, light settings) to 24 s (48 k-points) on 4 vCPUs (AMD EPYC), summing to 70 s.", "PBEsol+U single point (24 atoms, 180 k-points, spin-polarised): 21 s on 16 vCPUs (AMD EPYC).", "PBEsol+U search for the lowest filling of the orbitals, 2 runs (24 atoms, 15 k-points, spin-polarised, light settings): 9 s to 2.5 min each on 4 vCPUs (AMD EPYC).", "PBEsol+U relaxation (24 atoms, 48 k-points, spin-polarised, 6 steps): 16 s on 16 vCPUs (AMD EPYC).", "PBEsol+U single point with band energies, 3 runs (24 atoms, 180 k-points, spin-polarised): from 18 s (bands at 21 k-points) to 52 s (bands at 106 k-points) on 16 vCPUs (AMD EPYC), summing to 94 s.", "PBEsol+U DFPT Γ-point phonons, permittivity and Born charges with their ground state (24 atoms, 96 k-points, 384-point k-mesh for the field's response in a reduced basis, spin-polarised): 74 min on 32 vCPUs (Intel Xeon).", "Together these used 80 vCPU-hours."]}}